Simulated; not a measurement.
{"material": "amorphous TiO₂ on monolayer WS₂", "family": "amorphous insulators on monolayer channels", "design": {"channel": "WS2", "host": "Ti", "guest": null, "share": 0.1, "nitrogen": 0}, "what": "one periodic stack of amorphous TiO₂ and monolayer WS₂, with two interfaces", "formula": "Ti38W12H8O80S24", "method": "A stack is periodic, with one perfect trigonal prismatic sheet of 12 formula units between the two faces of a film of the insulator. The film was melted and quenched alone by the learned potential PET-MAD, with every mass set to 25 u, and four hydrogens on each face, which extra anions balance (two H₂O in an oxide). Restraints kept it within 21 Å, the anions apart, and each hydrogen on an anion near its face. That potential, with D3's dispersion, laid the sheet on the film and set the stack's height. Then r²SCAN+rVV10 relaxed its atoms for up to about eight steps at Γ, and r²SCAN at one other k-point lined up the sheet and the film's middle by the potentials at their atoms. The insulator's edges are medians over 6 cells of the glass alone, which PET-MAD quenched and r²SCAN relaxed. They are from PBE0 with 1/ε∞ of exact exchange, in one snapshot of PET-MAD's zero-point and 300 K vibrations. The sheet is cut from the 2H crystal, as r²SCAN+rVV10 relaxes that. Its edges are the free sheet's in HSE06, each moved as spin–orbit coupling moves r²SCAN's. The code is our DFT code, but for the crystal, the spin–orbit shifts and the glass's ε∞, which are VASP's.", "check_against_measurements": {"summary": "This method failed its check, against 20 barriers for holes by photoemission on MoS₂ and WS₂ of one or more layers. A change of insulator was 1.31 eV off (root mean square), where 0.5 was allowed and predicting no change gives 1.28. The values were 1.0 eV off, and the worst, one each of TiO₂ and ZnO, 2.5 eV. Three changes of channel on silica were 0.95 eV off, against 0.57. Six conduction edges by internal photoemission were from 0.4 eV too low to 1.4 eV too high. These figures are from before hydrogen was tethered to the anions in the melt. The channel's gap, which the barrier for electrons subtracts, is unchecked, as are the density, the permittivity and the bonds.", "properties": {}}, "caveats": ["The barriers rest on the dipoles of the film's faces, which the potential and the assumed amount of hydrogen set, and the standard errors leave that out. The potential feels no long-range field, and nothing keeps a film unpolarised. So a stack's barriers are for the film's middle, between faces whose own can differ by 2 eV. An insulator that is grown on a sheet may meet it quite differently, and its screening of the sheet's gap isn't included.", "A stack has a gap if r²SCAN gives it over 0.3 eV at its one k-point. The others are averaged in, and the mean is unsound if they are the majority.", "By our own rule, a cell is partly crystallised if its cations' strongest Bragg peak is over half a perfect crystal's. Glassy ones have 0.15 to 0.4 of it, and some lie between.", "The hybrid's gaps of these glasses can miss those of real films by about 2 eV either way. Silica's is 9.9 eV against a measured 8.9 (Afanas'ev and Stesmans, 2000).", "The quick quench leaves defects in some films, such as molecules of water, or silicon with under four anions."], "this_stack": {"electron_barrier_ev": -0.997, "hole_barrier_ev": 3.568, "r2scan_gap_at_one_k_point_ev": 0.524}, "mean_of_all_stacks": {"electron_barrier_ev": -0.002, "hole_barrier_ev": 2.573, "percent_with_a_gap": 100.0}, "partly_crystallised": false, "strongest_bragg_peak_of_the_cations": 0.261, "closest_pair_across_without_hydrogen": {"atoms": "S–O", "angstrom": 2.99}, "hydrogens_on_no_anion": 0, "oxygens_with_two_or_more_hydrogens": 2, "quench_ps": 13.8, "structure_from_learned_potential": {"lattice_angstrom": [[10.97, 0.0, 0.0], [-5.485, 9.5, 0.0], [0.0, 0.0, 23.648]], "sites_fractional": [["W", 0.1648, 0.661, 0.0547], ["S", 0.8303, 0.3266, 0.9887], ["S", 0.8303, 0.3278, 0.1206], ["W", 0.3311, 0.9937, 0.0552], ["S", 0.9977, 0.6612, 0.9887], ["S", 0.997, 0.6601, 0.1206], ["W", 0.1647, 0.1605, 0.0549], ["S", 0.832, 0.8282, 0.9887], ["S", 0.8306, 0.8276, 0.1207], ["W", 0.3312, 0.4942, 0.0544], ["S", 0.9968, 0.1619, 0.9898], ["S", 0.9972, 0.1618, 0.1199], ["W", 0.4969, 0.8268, 0.0542], ["S", 0.1637, 0.4938, 0.9885], ["S", 0.1643, 0.4941, 0.1208], ["W", 0.4969, 0.3272, 0.0547], ["S", 0.1648, 0.9932, 0.9895], ["S", 0.1639, 0.9943, 0.1211], ["W", 0.6639, 0.6606, 0.0544], ["S", 0.33, 0.3263, 0.9883], ["S", 0.3301, 0.3274, 0.1208], ["W", 0.8297, 0.9932, 0.0548], ["S", 0.4977, 0.6606, 0.988], ["S", 0.4978, 0.6613, 0.1205], ["W", 0.6638, 0.1603, 0.0549], ["S", 0.3304, 0.8278, 0.9883], ["S", 0.3313, 0.8272, 0.121], ["W", 0.8306, 0.4937, 0.0543], ["S", 0.4973, 0.1603, 0.9888], ["S", 0.498, 0.1614, 0.1211], ["W", 0.9977, 0.8275, 0.055], ["S", 0.6641, 0.4937, 0.9884], ["S", 0.6646, 0.4943, 0.1204], ["W", 0.9972, 0.3287, 0.0549], ["S", 0.6645, 0.9945, 0.9884], ["S", 0.6636, 0.9935, 0.1204], ["Ti", 0.556, 0.7282, 0.5258], ["Ti", 0.782, 0.1168, 0.5548], ["O", 0.8782, 0.0005, 0.7796], ["O", 0.2128, 0.1159, 0.7379], ["O", 0.101, 0.3297, 0.7166], ["Ti", 0.9511, 0.8106, 0.4692], ["O", 0.8313, 0.1535, 0.2225], ["O", 0.2652, 0.0166, 0.3775], ["Ti", 0.2367, 0.737, 0.5111], ["Ti", 0.3989, 0.3009, 0.4622], ["Ti", 0.3148, 0.419, 0.3315], ["O", 0.8773, 0.6838, 0.4119], ["Ti", 0.9257, 0.7065, 0.3399], ["Ti", 0.9281, 0.4454, 0.5631], ["O", 0.9762, 0.1957, 0.4015], ["O", 0.7516, 0.566, 0.3126], ["O", 0.6231, 0.1468, 0.5757], ["O", 0.9726, 0.9569, 0.4266], ["O", 0.8749, 0.0465, 0.5946], ["Ti", 0.4585, 0.4597, 0.6315], ["O", 0.9974, 0.0266, 0.2278], ["O", 0.8337, 0.1736, 0.7202], ["Ti", 0.7592, 0.4908, 0.7047], ["Ti", 0.2414, 0.8393, 0.3899], ["O", 0.4223, 0.0481, 0.7319], ["O", 0.0954, 0.5521, 0.6544], ["O", 0.61, 0.9645, 0.7726], ["O", 0.1015, 0.2632, 0.531], ["O", 0.3299, 0.0924, 0.8502], ["O", 0.2031, 0.1848, 0.4386], ["Ti", 0.7521, 0.6013, 0.5678], ["O", 0.183, 0.4528, 0.4471], ["O", 0.5531, 0.2526, 0.3232], ["O", 0.8978, 0.4344, 0.7357], ["Ti", 0.7244, 0.9421, 0.7148], ["O", 0.645, 0.2179, 0.8015], ["Ti", 0.2396, 0.9935, 0.5558], ["O", 0.4172, 0.6244, 0.3464], ["O", 0.3853, 0.0422, 0.6208], ["O", 0.8585, 0.5212, 0.6204], ["O", 0.8993, 0.2924, 0.6105], ["O", 0.6027, 0.7608, 0.7222], ["Ti", 0.1635, 0.0654, 0.8238], ["O", 0.3827, 0.7629, 0.6304], ["O", 0.4831, 0.632, 0.8136], ["O", 0.6541, 0.1465, 0.4303], ["O", 0.6495, 0.2799, 0.6797], ["O", 0.7521, 0.7085, 0.7938], ["Ti", 0.4946, 0.9404, 0.6035], ["O", 0.1527, 0.0297, 0.6238], ["Ti", 0.9043, 0.8243, 0.7565], ["O", 0.3497, 0.1536, 0.5207], ["O", 0.5893, 0.4055, 0.5827], ["O", 0.4474, 0.4352, 0.2798], ["Ti", 0.6059, 0.1177, 0.7369], ["O", 0.8321, 0.0627, 0.4865], ["Ti", 0.0502, 0.3909, 0.3942], ["O", 0.1473, 0.4305, 0.3305], ["O", 0.3846, 0.5, 0.7017], ["O", 0.9106, 0.682, 0.71], ["O", 0.7839, 0.7307, 0.5107], ["Ti", 0.1276, 0.0617, 0.3668], ["Ti", 0.2858, 0.6005, 0.6693], ["O", 0.9966, 0.8927, 0.3244], ["O", 0.1957, 0.2124, 0.3234], ["O", 0.1348, 0.8136, 0.4652], ["O", 0.827, 0.5108, 0.5151], ["O", 0.9159, 0.2858, 0.8278], ["O", 0.0506, 0.9769, 0.5281], ["Ti", 0.4561, 0.7708, 0.7873], ["O", 0.8904, 0.416, 0.4045], ["O", 0.5846, 0.3425, 0.4492], ["O", 0.8488, 0.4912, 0.871], ["Ti", 0.5734, 0.576, 0.763], ["O", 0.1279, 0.773, 0.5764], ["O", 0.4314, 0.3976, 0.3851], ["O", 0.8822, 0.9151, 0.6859], ["O", 0.3927, 0.2764, 0.6557], ["O", 0.3646, 0.9127, 0.5344], ["O", 0.1681, 0.8408, 0.6907], ["O", 0.1064, 0.5381, 0.536], ["O", 0.8981, 0.7579, 0.6069], ["O", 0.3133, 0.7458, 0.4357], ["O", 0.3001, 0.4735, 0.6057], ["O", 0.1015, 0.7142, 0.3463], ["Ti", 0.2358, 0.4514, 0.524], ["O", 0.3819, 0.8178, 0.8455], ["Ti", 0.8146, 0.3772, 0.8106], ["Ti", 0.7778, 0.0776, 0.4062], ["O", 0.8433, 0.2934, 0.5111], ["O", 0.6252, 0.5388, 0.6829], ["Ti", 0.9594, 0.3477, 0.6846], ["O", 0.7243, 0.128, 0.333], ["O", 0.6184, 0.997, 0.6653], ["O", 0.5496, 0.7062, 0.4525], ["O", 0.0566, 0.8834, 0.8006], ["O", 0.435, 0.3806, 0.7803], ["O", 0.0587, 0.0468, 0.886], ["O", 0.614, 0.9136, 0.5523], ["O", 0.6759, 0.9026, 0.385], ["Ti", 0.5708, 0.4243, 0.3273], ["Ti", 0.7569, 0.3567, 0.4583], ["Ti", 0.9702, 0.1931, 0.7811], ["O", 0.7017, 0.469, 0.7747], ["O", 0.3092, 0.6802, 0.7376], ["Ti", 0.0392, 0.7007, 0.6451], ["Ti", 0.2732, 0.0269, 0.6884], ["O", 0.1546, 0.2417, 0.8059], ["O", 0.4337, 0.9145, 0.3582], ["Ti", 0.543, 0.2396, 0.6161], ["Ti", 0.5669, 0.1107, 0.3571], ["Ti", 0.0356, 0.1187, 0.4814], ["O", 0.366, 0.6646, 0.5284], ["Ti", 0.4807, 0.765, 0.3925], ["O", 0.5903, 0.6283, 0.583], ["O", 0.3912, 0.429, 0.5047], ["Ti", 0.2821, 0.3143, 0.7409], ["Ti", 0.9607, 0.9481, 0.6135], ["H", 0.9818, 0.962, 0.259], ["H", 0.7963, 0.1553, 0.2599], ["H", 0.0799, 0.1121, 0.2399], ["H", 0.8786, 0.099, 0.227], ["H", 0.3579, 0.8913, 0.8479], ["H", 0.4181, 0.1434, 0.8299], ["H", 0.817, 0.5587, 0.8683], ["H", 0.0623, 0.1278, 0.9036]]}, "structure_after_r2scan": {"lattice_angstrom": [[10.97, 0.0, 0.0], [-5.485, 9.5, 0.0], [0.0, 0.0, 23.648]], "sites_fractional": [["W", 0.1932, 0.6978, 0.0561], ["S", 0.8593, 0.3635, 0.9898], ["S", 0.8599, 0.3655, 0.1225], ["W", 0.3601, 0.0309, 0.0566], ["S", 0.0267, 0.6984, 0.9897], ["S", 0.0259, 0.6971, 0.1224], ["W", 0.1938, 0.1975, 0.0563], ["S", 0.8596, 0.864, 0.9899], ["S", 0.8586, 0.8631, 0.1225], ["W", 0.3594, 0.5308, 0.0559], ["S", 0.0263, 0.1984, 0.9907], ["S", 0.027, 0.1991, 0.1218], ["W", 0.5265, 0.8642, 0.056], ["S", 0.1931, 0.5316, 0.9896], ["S", 0.1932, 0.5313, 0.1226], ["W", 0.5263, 0.3641, 0.056], ["S", 0.1941, 0.0304, 0.9904], ["S", 0.1932, 0.031, 0.123], ["W", 0.6927, 0.6974, 0.0559], ["S", 0.3595, 0.3639, 0.9896], ["S", 0.3599, 0.3645, 0.1225], ["W", 0.8591, 0.0302, 0.0565], ["S", 0.526, 0.6975, 0.9895], ["S", 0.5262, 0.6973, 0.1224], ["W", 0.6936, 0.1976, 0.0565], ["S", 0.3599, 0.8648, 0.9899], ["S", 0.36, 0.8639, 0.1227], ["W", 0.8595, 0.5307, 0.0557], ["S", 0.5266, 0.1971, 0.9899], ["S", 0.527, 0.1982, 0.1228], ["W", 0.0263, 0.8644, 0.0564], ["S", 0.6926, 0.5308, 0.9894], ["S", 0.6931, 0.5309, 0.1222], ["W", 0.0264, 0.3657, 0.0562], ["S", 0.6933, 0.031, 0.9898], ["S", 0.6928, 0.0304, 0.1228], ["Ti", 0.5463, 0.7147, 0.5252], ["Ti", 0.7719, 0.1029, 0.5536], ["O", 0.8689, 0.9862, 0.7774], ["O", 0.1982, 0.0976, 0.737], ["O", 0.0896, 0.3121, 0.7139], ["Ti", 0.9427, 0.7968, 0.4683], ["O", 0.8814, 0.2291, 0.2336], ["O", 0.2598, 0.0053, 0.3793], ["Ti", 0.2269, 0.7215, 0.5105], ["Ti", 0.3881, 0.2853, 0.4603], ["Ti", 0.3078, 0.4064, 0.3302], ["O", 0.8713, 0.6728, 0.4103], ["Ti", 0.9193, 0.695, 0.3379], ["Ti", 0.9187, 0.4316, 0.5629], ["O", 0.9676, 0.1817, 0.4001], ["O", 0.7438, 0.5534, 0.3127], ["O", 0.6141, 0.1348, 0.5759], ["O", 0.965, 0.9438, 0.4261], ["O", 0.8673, 0.0334, 0.5923], ["Ti", 0.4507, 0.447, 0.6316], ["O", 0.9933, 0.0477, 0.2311], ["O", 0.8209, 0.1597, 0.72], ["Ti", 0.7518, 0.4805, 0.7058], ["Ti", 0.2326, 0.8258, 0.3897], ["O", 0.4169, 0.0378, 0.7307], ["O", 0.0833, 0.5378, 0.6518], ["O", 0.6022, 0.9518, 0.7717], ["O", 0.0907, 0.2501, 0.5306], ["O", 0.314, 0.0728, 0.8484], ["O", 0.1928, 0.173, 0.4372], ["Ti", 0.7427, 0.5867, 0.567], ["O", 0.1749, 0.4385, 0.4456], ["O", 0.5421, 0.2383, 0.323], ["O", 0.8931, 0.4245, 0.7349], ["Ti", 0.7103, 0.9268, 0.7124], ["O", 0.6417, 0.2076, 0.803], ["Ti", 0.2304, 0.9793, 0.5554], ["O", 0.4085, 0.6119, 0.3461], ["O", 0.3754, 0.0296, 0.6199], ["O", 0.8475, 0.5076, 0.6194], ["O", 0.8883, 0.2778, 0.6095], ["O", 0.5845, 0.7452, 0.7197], ["Ti", 0.1487, 0.0523, 0.8241], ["O", 0.3733, 0.7496, 0.6288], ["O", 0.4653, 0.6204, 0.812], ["O", 0.6425, 0.1302, 0.4302], ["O", 0.6426, 0.2693, 0.6805], ["O", 0.7362, 0.6942, 0.7918], ["Ti", 0.4828, 0.9272, 0.602], ["O", 0.1434, 0.0145, 0.6234], ["Ti", 0.8913, 0.8132, 0.7563], ["O", 0.3369, 0.138, 0.5185], ["O", 0.5776, 0.3897, 0.5825], ["O", 0.4412, 0.424, 0.2791], ["Ti", 0.6024, 0.1103, 0.7391], ["O", 0.8245, 0.0516, 0.485], ["Ti", 0.0415, 0.3765, 0.3925], ["O", 0.1402, 0.4164, 0.3299], ["O", 0.3733, 0.487, 0.7008], ["O", 0.902, 0.6719, 0.7084], ["O", 0.7745, 0.7155, 0.5096], ["Ti", 0.1203, 0.048, 0.3663], ["Ti", 0.2746, 0.5859, 0.6675], ["O", 0.9895, 0.8813, 0.3243], ["O", 0.1924, 0.2006, 0.3238], ["O", 0.1251, 0.7974, 0.4646], ["O", 0.8172, 0.4965, 0.5141], ["O", 0.9116, 0.2741, 0.8257], ["O", 0.0415, 0.9631, 0.5273], ["Ti", 0.4414, 0.762, 0.7852], ["O", 0.8799, 0.3996, 0.4035], ["O", 0.5741, 0.3265, 0.4476], ["O", 0.8593, 0.4902, 0.869], ["Ti", 0.5569, 0.5673, 0.7626], ["O", 0.1201, 0.7602, 0.5757], ["O", 0.4252, 0.3867, 0.3841], ["O", 0.8671, 0.8992, 0.6839], ["O", 0.3823, 0.2635, 0.6574], ["O", 0.3557, 0.8997, 0.5337], ["O", 0.1623, 0.8253, 0.6902], ["O", 0.0958, 0.5237, 0.5338], ["O", 0.8899, 0.7443, 0.605], ["O", 0.3047, 0.7323, 0.4353], ["O", 0.2919, 0.4597, 0.6045], ["O", 0.0934, 0.7, 0.3464], ["Ti", 0.2282, 0.4365, 0.5225], ["O", 0.3652, 0.8149, 0.8391], ["Ti", 0.8129, 0.3714, 0.8109], ["Ti", 0.7684, 0.0657, 0.4033], ["O", 0.8318, 0.2792, 0.5105], ["O", 0.6143, 0.5248, 0.6832], ["Ti", 0.948, 0.3316, 0.6842], ["O", 0.7107, 0.1131, 0.3324], ["O", 0.6095, 0.9831, 0.6634], ["O", 0.5398, 0.6922, 0.4521], ["O", 0.0412, 0.8692, 0.8007], ["O", 0.4289, 0.3682, 0.7781], ["O", 0.0425, 0.0442, 0.8834], ["O", 0.6042, 0.9008, 0.551], ["O", 0.6683, 0.889, 0.3847], ["Ti", 0.5634, 0.4116, 0.3264], ["Ti", 0.747, 0.3422, 0.4572], ["Ti", 0.9631, 0.1797, 0.7804], ["O", 0.6997, 0.4554, 0.7759], ["O", 0.2959, 0.6664, 0.735], ["Ti", 0.0303, 0.6876, 0.6449], ["Ti", 0.2654, 0.0122, 0.6894], ["O", 0.1496, 0.2314, 0.8031], ["O", 0.4246, 0.8995, 0.358], ["Ti", 0.5344, 0.2259, 0.6175], ["Ti", 0.5541, 0.0963, 0.3576], ["Ti", 0.0248, 0.1045, 0.4811], ["O", 0.3557, 0.6505, 0.5274], ["Ti", 0.4721, 0.7525, 0.3919], ["O", 0.5812, 0.6142, 0.5822], ["O", 0.3827, 0.4147, 0.5032], ["Ti", 0.2753, 0.2989, 0.7384], ["Ti", 0.9517, 0.9347, 0.6128], ["H", 0.9652, 0.9677, 0.256], ["H", 0.8063, 0.1915, 0.2611], ["H", 0.0812, 0.1191, 0.2475], ["H", 0.9093, 0.1578, 0.2316], ["H", 0.3452, 0.8893, 0.8482], ["H", 0.4088, 0.1498, 0.8425], ["H", 0.826, 0.5544, 0.8778], ["H", 0.0476, 0.1176, 0.908]]}, "definitions": "The barrier for holes is the channel's valence edge less the insulator's, and that for electrons is the insulator's conduction edge less the channel's. By our own rule, the glass's valence edge passes over one filled level for every 20 anions, which in oxides usually puts it 0.2 to 0.7 eV under the highest, and with nitrogen can put it further. Its conduction edge passes over up to as many empty levels that are spread over fewer than ten atoms.", "run_times": ["r²SCAN and HSE06 on the channel in our DFT code, 2 runs (3 to 12 atoms): 22 to 28 s each on 16 vCPUs (AMD EPYC, Intel Xeon).", "melt, quench and vibrations of the glass with PET-MAD, 6 runs (105 atoms): 1,273 to 3,228 s each on 4 vCPUs (AMD EPYC, Intel Xeon).", "r²SCAN relaxation of the glass in our DFT code, 6 runs (105 atoms): 143 to 1,404 s each on 16 vCPUs (AMD EPYC, Intel Xeon).", "levels of the glass in our DFT code, once with HSE06 and twice with dielectric-dependent PBE0, 6 runs (105 atoms): 282 to 732 s each on 16 vCPUs (AMD EPYC).", "melt and quench of the film with PET-MAD, 16 runs (126 atoms): 887 to 2,590 s each on 4 vCPUs (AMD EPYC, Intel Xeon).", "relaxation of the sheet on the film with PET-MAD and D3, 16 runs (162 atoms): 383 to 640 s each on 4 vCPUs (AMD EPYC).", "r²SCAN+rVV10 relaxation of the stack in our DFT code, 16 runs (162 atoms): 61 to 363 s each on 16 vCPUs (AMD EPYC, Intel Xeon)."]}